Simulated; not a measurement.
{"formula": "KAgNpS3", "space_group": "Cmcm", "property": "orbital make-up of the electronic states", "method": {"name": "r²SCAN, with Löwdin's projections of the states", "program": "our DFT code", "known_error": "In our tests on 61 crystals, our DFT code and VASP agreed within 0.05 eV on a centre and 1 point on a share nine times in ten, but another choice of orbitals often changes a share by 10 to 60% of itself, and typically moves a centre by 0.1 eV, or by 0.3 for an early metal's d and 0.7 for a metal's p."}, "notes": ["Our DFT code projects the states on free atoms' orbitals, made orthogonal by Löwdin's method, and our own script averages over energy, so counts and shares are approximate.", "A shell's centre is the mean energy of the middle 80% of its filled states, over all its element's atoms, and its marks are the means around their 10% and 90% points. Its count includes its share of the bonds, so a formally empty shell has one too.", "Energies are from the valence-band top, and states are counted down to −12 eV, or −17 for K 3p, Np 6d and S 3p. A shell may have gaps between its marks, so its centre is a mean and needn't be a level. Weight in a distant band can pull a mark far out, and the centre too.", "In reality the 5f states of Np are much changed by spin–orbit coupling and by correlation, which are left out, so their figures are only a rough guide.", "The shares of the highest filled and the lowest empty state are means over any states that are degenerate with them. Those within 0.3 eV can differ, since a flatter band nearby can outweigh that state.", "The rest of the states lies in shells that aren't named, such as most elements' outer s, or in no orbital, as between the atoms. Most metals' empty p shells aren't projected on, so their neighbours' counts and shares take in part of that weight.", "The d shell of Np is wide enough to take in part of the neighbours' states, so its weight in the filled states can be too high.", "The remaining notes are on the crystal's structure and ground state.", "A partly filled 5f shell has several states in r²SCAN, and a calculation can end in one that is up to 0.1 eV per atom above the lowest, with another gap and another ranking of the magnetic orders.", "The ground state's moments on neptunium are the spins alone, without the orbital moments that spin–orbit coupling brings. The real moments on neptunium, and their order, may be quite different, or they may vanish.", "r²SCAN puts the filled 5f levels of neptunium too high and the empty ones too low, so the real gap may be much wider than r²SCAN's.", "With spin–orbit coupling a gap in r²SCAN is usually too narrow, so it needn't be nearer the real one than the gap without.", "r²SCAN can choose the wrong magnetic order, or give one to a crystal that really has none."], "caution": "The crystal's structure or ground state is in some doubt; see the notes after the results.", "values": {"filled_shells": {"K 3p": {"electrons_per_atom": 6.0, "centre_eV": -13.55, "lower_mark_eV": -13.7, "upper_mark_eV": -13.4}, "Ag 4d": {"electrons_per_atom": 9.7, "centre_eV": -3.89, "lower_mark_eV": -4.7, "upper_mark_eV": -1.5}, "Np 6d": {"electrons_per_atom": 2.3, "centre_eV": null, "lower_mark_eV": null, "upper_mark_eV": -1.5}, "Np 5f": {"electrons_per_atom": 4.0, "centre_eV": -0.8, "lower_mark_eV": -1.9, "upper_mark_eV": -0.2}, "S 3p": {"electrons_per_atom": 4.7, "centre_eV": -2.3, "lower_mark_eV": -4.4, "upper_mark_eV": -0.7}}, "shares_within_0.3_eV_of_the_valence_band_top_percent": {"Np 5f": 58, "S 3p": 33, "Ag 4d": 6, "Np 6d": 2, "the rest": 2}, "shares_within_0.3_eV_of_the_conduction_band_bottom_percent": {"Np 5f": 84, "S 3p": 9, "Np 6d": 3, "Ag 4d": 1, "the rest": 3}, "shares_of_the_highest_filled_state_percent": {"Np 5f": 55, "S 3p": 37, "Ag 4d": 5, "the rest": 3}, "shares_of_the_lowest_empty_state_percent": {"Np 5f": 84, "S 3p": 9, "Ag 4d": 3, "Np 6d": 2, "the rest": 2}, "other_spins_edge_below_the_valence_band_top_eV": 0.42, "other_spins_edge_above_the_conduction_band_bottom_eV": 0.84, "top_and_bottom_have_opposite_spins": false}, "structure": {"cell": {"a": 4.104, "b": 14.027, "c": 10.491}, "sites": [["K", "4c", 0, 0.2612, 0.25], ["Ag", "4c", 0, 0.5465, 0.25], ["Np", "4a", 0, 0, 0], ["S", "4c", 0, 0.9382, 0.25], ["S", "8f", 0, 0.3743, 0.5404]], "relaxed_in": "r²SCAN", "starting_structure": "a measured one from the Crystallography Open Database"}, "ground_state": {"method": "r²SCAN", "program": "our DFT code", "energy_above_hull_meV_per_atom": 0, "magnetic_order": "ferromagnetic", "kind_of_order_is_decided_in_this_method": false}, "notes_on_the_results": {"notes": ["Part of Np 6d lies far down, among the s bands, which pull its lower mark down to −12.2 eV, and can pull its centre too, which comes out at −4.20 eV, so neither is given as a value.", "The highest energy at which K 3p holds most of the states is −13.47 eV, and the next band begins 0.50 eV above that.", "The remaining notes are on the crystal's structure and ground state.", "The magnetic order is undecided, since the lowest states are too close to rank with confidence."]}, "run_times": {"this_property": ["Our DFT code, r²SCAN single point with density of states (12 atoms, 192 k-points, 1,176-point k-mesh for the density of states, spin-polarised): 3.8 min on 16 vCPUs (AMD EPYC)."]}}